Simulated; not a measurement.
{"formula": "C15H7F3N2OS", "space_group": "P-1", "property": "electric field gradients and quadrupole couplings", "method": {"name": "r²SCAN+rVV10", "program": "dft", "known_error": "In our tests on 74 crystals, 83 quadrupole couplings of various elements lay typically 10% from the measured ones, and within 25% four times in five, though small ones can be far off."}, "notes": ["The gradients are for atoms at rest. Vzz is the tensor's principal value of largest size. A coupling is the size of eQVzz/h, for the isotope's tabulated quadrupole moment Q (Stone, IAEA, INDC(NDS)-0833, 2021). A site's number counts its element's sites in the structure's order.", "Our tests had no ²H, and no ¹⁴N in a molecule. Where water or a CH₃, NH₃ or NH₄ group turns, a measured coupling is an average, and can be far smaller.", "The remaining notes are on the crystal's structure and ground state.", "In a crystal of molecules, the gap in r²SCAN+rVV10 was typically 35 to 45% narrower than by G₀W₀ in our tests."], "structure": {"cell": {"a": 7.831, "b": 7.989, "c": 11.18, "alpha": 101.94, "beta": 102.31, "gamma": 95.99}, "sites": [["C", "2i", 0.0167, 0.2655, 0.4644], ["C", "2i", 0.0388, 0.8998, 0.7508], ["C", "2i", 0.0811, 0.8698, 0.6339], ["C", "2i", 0.0982, 0.2072, 0.2294], ["C", "2i", 0.1139, 0.699, 0.1], ["C", "2i", 0.1351, 0.5941, 0.185], ["C", "2i", 0.1542, 0.3736, 0.4454], ["C", "2i", 0.1913, 0.3437, 0.3279], ["C", "2i", 0.2542, 0.7583, 0.0539], ["C", "2i", 0.2998, 0.546, 0.2257], ["C", "2i", 0.3917, 0.4534, 0.7841], ["C", "2i", 0.4373, 0.9035, 0.6445], ["C", "2i", 0.4186, 0.71, 0.0938], ["C", "2i", 0.437, 0.2339, 0.9537], ["C", "2i", 0.4434, 0.6025, 0.1799], ["H", "2i", -0.0134, 0.2866, 0.5561], ["H", "2i", -0.0155, 0.734, 0.0688], ["H", "2i", 0.0236, 0.5483, 0.2191], ["H", "2i", 0.1135, 1.0073, 0.8257], ["H", "2i", 0.136, 0.1848, 0.1404], ["H", "2i", 0.2318, 0.4789, 0.5208], ["H", "2i", 0.2383, 0.8401, -0.0124], ["O", "2i", 0.3331, 0.449, 0.3112], ["N", "2i", 0.2572, 0.5011, 0.7578], ["N", "2i", 0.3191, 0.1904, 0.9932], ["S", "2i", 0.2501, 0.0149, 0.6086], ["F", "2i", 0.4249, 0.753, 0.5605], ["F", "2i", 0.4181, 0.9927, 0.3584], ["F", "2i", 0.4637, 0.868, 0.7585]], "relaxed_in": "r²SCAN+rVV10", "starting_structure": "a measured one from the Crystallography Open Database"}, "values": {"sites": {"C1": {"Vzz_1e21_V_per_m2": 3.12, "asymmetry": 0.08}, "C2": {"Vzz_1e21_V_per_m2": 3.18, "asymmetry": 0.13}, "C3": {"Vzz_1e21_V_per_m2": -2.5, "asymmetry": 0.34}, "C4": {"Vzz_1e21_V_per_m2": 2.58, "asymmetry": 0.19}, "C5": {"Vzz_1e21_V_per_m2": 3.53, "asymmetry": 0.06}, "C6": {"Vzz_1e21_V_per_m2": 2.83, "asymmetry": 0.38}, "C7": {"Vzz_1e21_V_per_m2": 2.7, "asymmetry": 0.16}, "C8": {"Vzz_1e21_V_per_m2": -3.91, "asymmetry": 0.59}, "C9": {"Vzz_1e21_V_per_m2": 2.76, "asymmetry": 0.34}, "C10": {"Vzz_1e21_V_per_m2": -3.42, "asymmetry": 0.11}, "C11": {"Vzz_1e21_V_per_m2": -3.37, "asymmetry": 0.04}, "C12": {"Vzz_1e21_V_per_m2": -2.91, "asymmetry": 0.07}, "C13": {"Vzz_1e21_V_per_m2": -1.88, "asymmetry": 0.18}, "C14": {"Vzz_1e21_V_per_m2": -3.61, "asymmetry": 0.05}, "C15": {"Vzz_1e21_V_per_m2": -1.24, "asymmetry": 0.54}, "H1": {"Vzz_1e21_V_per_m2": 2.87, "asymmetry": 0.05, "isotope": "2H", "quadrupole_coupling_size_MHz": 0.198, "highest_NQR_line_MHz": 0.151}, "H2": {"Vzz_1e21_V_per_m2": 2.79, "asymmetry": 0.05, "isotope": "2H", "quadrupole_coupling_size_MHz": 0.193, "highest_NQR_line_MHz": 0.147}, "H3": {"Vzz_1e21_V_per_m2": 2.69, "asymmetry": 0.07, "isotope": "2H", "quadrupole_coupling_size_MHz": 0.186, "highest_NQR_line_MHz": 0.143}, "H4": {"Vzz_1e21_V_per_m2": 2.82, "asymmetry": 0.06, "isotope": "2H", "quadrupole_coupling_size_MHz": 0.195, "highest_NQR_line_MHz": 0.149}, "H5": {"Vzz_1e21_V_per_m2": 2.78, "asymmetry": 0.07, "isotope": "2H", "quadrupole_coupling_size_MHz": 0.192, "highest_NQR_line_MHz": 0.148}, "H6": {"Vzz_1e21_V_per_m2": 2.86, "asymmetry": 0.05, "isotope": "2H", "quadrupole_coupling_size_MHz": 0.198, "highest_NQR_line_MHz": 0.151}, "H7": {"Vzz_1e21_V_per_m2": 2.86, "asymmetry": 0.09, "isotope": "2H", "quadrupole_coupling_size_MHz": 0.198, "highest_NQR_line_MHz": 0.153}, "O": {"Vzz_1e21_V_per_m2": 17.7, "asymmetry": 0.71, "isotope": "17O", "quadrupole_coupling_size_MHz": 10.9, "highest_NQR_line_MHz": 3.04}, "N1": {"Vzz_1e21_V_per_m2": -8.11, "asymmetry": 0.15, "Vzz_axis": "towards a neighbouring C", "isotope": "14N", "quadrupole_coupling_size_MHz": 4.01, "highest_NQR_line_MHz": 3.16}, "N2": {"Vzz_1e21_V_per_m2": -7.93, "asymmetry": 0.12, "Vzz_axis": "towards a neighbouring C", "isotope": "14N", "quadrupole_coupling_size_MHz": 3.92, "highest_NQR_line_MHz": 3.06}, "S": {"Vzz_1e21_V_per_m2": -28.5, "asymmetry": 0.62, "isotope": "33S", "quadrupole_coupling_size_MHz": 47.8, "highest_NQR_line_MHz": 25.4}, "F1": {"Vzz_1e21_V_per_m2": 27.5, "asymmetry": 0.06}, "F2": {"Vzz_1e21_V_per_m2": 27.6, "asymmetry": 0.01}, "F3": {"Vzz_1e21_V_per_m2": 27.5, "asymmetry": 0.03}}}, "ground_state": {"method": "r²SCAN+rVV10", "program": "dft", "energy_above_hull_meV_per_atom": 370, "magnetic_order": "none"}, "notes_on_the_results": {"notes": ["By Löwdin's projections, N1's p orbital along the axis of Vzz holds 1.49 electrons, and the two across it 1.10 each on average; N2's p orbital along the axis of Vzz holds 1.49 electrons, and the two across it 1.11 each on average. These counts move charge from anions to cations, so they compare only between sites with like neighbours, and to about 0.03 electron. In our tests such counts followed large changes of a gradient, but not always those of about 10%.", "The remaining notes are on the crystal's structure and ground state.", "Its volume ends 8% smaller than in the measured structure from which it began. The calculation leaves out thermal and zero-point expansion."]}, "run_times": {"this_property": ["r²SCAN+rVV10 single point with electric field gradients (58 atoms, 72 k-points): 38 s on 16 vCPUs (Intel Xeon).", "r²SCAN+rVV10 single point (58 atoms, 72 k-points): 54 s on 16 vCPUs (Intel Xeon).", "Together these used 25 vCPU-minutes."]}}